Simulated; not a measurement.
{"material": "amorphous SiO₂/largely crystalline HfO₂ with an oxide layer of 50% Ta and 50% Y", "family": "dipole layers between amorphous silica and largely crystalline hafnia", "design": {"dopant": "Y", "codopant": "Ta", "share": 50}, "added_cations_1e14_per_cm2": {"Ta": 3.63, "Y": 3.63}, "method": "Learned potentials made this structure. NEP89 quenched the two films, and PET-MAD relaxed them, and then, with every mass set to 25 u, melted the middle of the stack at 5000 K, held it at 3200 K for 4.5 ps, cooled it to 1400 K in 9 ps and then to 100 K, and relaxed it. r²SCAN at 500 eV (PAW, Γ point, dipole correction) then relaxed it for up to 12 steps, towards 0.12 eV/Å. Atoms tagged 0 stayed where the potentials put them, and those tagged 2 moved as one body. The undoped stacks' and crystalline oxides' values were calculated beforehand in the DFT code, with the same PAW files. A threshold shift is the vacuum step of a blank, which is the same stack with a layer of HfO₂, less this stack's.", "check_against_measurements": "This method missed its check: for six elements, differences between mean shifts were 0.32 V off, where 0.25 was allowed and predicting no change gives 0.44. That supports a large change's direction, and not its size. The other quantities are unchecked. Measured with Y alone, in other stacks: −0.14 V for 0.1 nm of its oxide, and −0.22 V for 0.7 nm (Zheng et al., IEEE Transactions on Electron Devices, 2022).", "limits": "There is no silicon channel, gate metal or fixed charge, and the layer was put at the interface by hand. The potentials have no explicit long-range electrostatics. PET-MAD's energies favour large dipoles more than r²SCAN's do, so it probably exaggerates differences between layers. The slab's free faces can set its gap. The melt's height is fixed by an assumed volume for each oxide, which the added thickness mostly repeats.", "note": "This is one small glass. Its step scatters from glass to glass by 0.6 to 1.2 V, depending on the layer, so only the mean of many is a prediction. A state's shares are as the DFT code divides it among the atoms, and another division would give other shares.", "zero_of_the_shifts": "The blank only adds HfO₂ to HfO₂, which should shift nothing, yet its vacuum step lies 0.26 ± 0.05 V from that of the stack with no layer, for an unknown cause. So the zero of these shifts is unsure by about that much, and those from the blank were mostly more negative than the measured ones. This layer's mean shift is negative from the blank and positive from the stack with no layer, so the calculation doesn't show which way it moves a threshold.", "threshold_shift_of_all_cells_V": {"mean": -0.255, "standard_error": 0.076, "cells": 125, "mean_from_the_stack_with_no_layer": 0.014}, "r2SCAN": {"vacuum_step_hafnia_less_silica_eV": -0.677, "slab_gap_eV": 3.892, "highest_filled_state_shares": {"Si": 0.01, "O": 0.95, "Hf": 0.03, "Ta": 0.0, "Y": 0.01}, "lowest_empty_state_shares": {"Si": 0.02, "O": 0.39, "Hf": 0.06, "Ta": 0.5, "Y": 0.03}, "threshold_shift_V": -1.106, "largest_force_left_eV_per_angstrom": 1.661, "dopants": {"Ta": {"effective_coordination_number": 5.08, "oxygen_bond_angstrom": 1.947, "share_of_its_oxygens_on_Si": 0.15, "share_of_its_oxygens_on_Hf": 0.65}, "Y": {"effective_coordination_number": 5.91, "oxygen_bond_angstrom": 2.291, "share_of_its_oxygens_on_Si": 0.33, "share_of_its_oxygens_on_Hf": 0.52}}, "Si_O_Si_bridges": 41, "oxygens_on_one_Si": 13, "O_O_bonds": 0}, "structure_from_the_learned_potentials": {"cell_angstrom": [10.5, 10.5, 30.0], "elements": "Si Si Si O O Si O Si O O O O O Si O Si O Si O O O Si O O Si O O O O O Si Si Si O Si Si O Si O O O O Si O Si O O O O O Si Si O O O Si Si O O O Si O O Si O O O O O O O O O O Hf O Hf Hf Hf O O Hf O O O O O O Hf Hf O Hf Hf O O Hf Hf O O Hf Hf Hf O O O Hf O Hf O Hf Hf O O O O O Hf O O Hf O O O O O O O O O O Hf O O O O O Hf O O Hf O O O Hf Ta O O Y O Ta O O O O O O O Y O O O O O Y O Ta Y Ta", "tags": "011111111000010101011101111100100011001111100111110000000001000010010111211122221121122112212122121221212111221211121122111121211211222121222221111111111111111111111111", "positions_angstrom": [[6.223, 4.49, 6.736], [6.006, 4.404, 9.851], [8.32, 2.483, 10.969], [9.88, 2.71, 15.343], [4.666, 8.026, 17.007], [1.372, 5.793, 10.914], [0.949, 4.989, 9.562], [5.892, 0.069, 15.976], [2.026, 7.287, 10.664], [4.187, 0.811, 6.086], [7.568, 8.087, 6.187], [6.368, 3.982, 8.264], [7.666, 4.291, 5.988], [3.22, 0.672, 11.559], [9.73, 7.758, 7.669], [3.528, 3.682, 11.673], [4.166, 2.169, 8.28], [1.091, 9.561, 15.847], [9.373, 4.705, 7.923], [8.398, 2.235, 12.559], [6.347, 1.158, 14.81], [9.524, 7.341, 11.809], [4.89, 8.663, 6.541], [10.434, 8.648, 11.447], [3.58, 10.254, 14.356], [6.15, 6.003, 10.244], [6.635, 9.059, 10.677], [4.525, 0.824, 10.612], [3.679, 10.112, 8.379], [10.27, 10.38, 7.396], [7.241, 10.252, 9.649], [9.988, 9.17, 8.41], [6.169, 7.696, 6.996], [6.127, 0.39, 8.561], [6.889, 7.487, 10.112], [5.09, 7.706, 15.509], [9.416, 6.224, 5.639], [9.2, 7.764, 6.134], [9.545, 3.178, 10.14], [2.407, 4.859, 11.722], [8.882, 7.46, 13.302], [0.018, 6.053, 11.779], [1.325, 8.771, 10.585], [8.571, 9.499, 9.087], [10.389, 3.931, 8.935], [2.216, 9.475, 14.616], [7.855, 1.064, 10.348], [6.996, 3.512, 10.831], [2.727, 2.223, 11.643], [7.28, 9.966, 16.518], [9.216, 4.729, 6.292], [3.746, 9.859, 6.759], [6.428, 7.874, 8.62], [5.076, 3.48, 6.131], [2.205, 9.547, 6.219], [0.645, 10.102, 6.063], [0.906, 2.618, 6.394], [0.977, 9.071, 9.03], [0.717, 1.18, 5.591], [4.517, 3.957, 10.385], [3.995, 2.358, 6.66], [5.842, 6.102, 6.698], [2.51, 2.918, 6.268], [4.596, 0.791, 9.042], [4.385, 3.726, 13.044], [0.59, 2.769, 8.013], [10.373, 3.712, 5.717], [2.125, 10.09, 11.075], [10.183, 8.895, 5.368], [3.918, 10.485, 12.821], [3.511, 1.184, 15.026], [3.861, 6.752, 15.009], [9.786, 4.736, 22.81], [7.741, 2.066, 16.949], [7.983, 5.138, 19.166], [7.663, 5.01, 13.282], [1.037, 0.601, 23.103], [6.286, 8.51, 24.2], [2.782, 3.263, 24.202], [6.286, 9.983, 22.811], [2.756, 6.431, 19.054], [9.795, 2.151, 20.498], [6.285, 2.011, 22.617], [1.111, 0.886, 20.891], [4.538, 8.789, 20.827], [4.534, 1.966, 24.575], [1.036, 1.971, 24.575], [4.476, 0.841, 20.948], [6.359, 2.327, 20.512], [9.786, 3.265, 24.202], [2.787, 9.986, 22.817], [9.802, 7.62, 20.46], [6.283, 3.262, 24.202], [9.931, 1.009, 18.898], [1.036, 7.219, 24.576], [9.789, 8.514, 24.204], [2.888, 7.041, 17.114], [2.786, 2.014, 22.617], [6.081, 9.034, 18.988], [4.535, 0.6, 23.102], [4.533, 5.848, 23.096], [3.061, 1.7, 16.906], [6.289, 7.26, 22.613], [4.472, 6.19, 20.956], [8.031, 1.967, 24.573], [1.016, 10.16, 19.123], [2.788, 3.816, 18.989], [2.774, 2.401, 20.515], [8.037, 7.217, 24.569], [1.035, 5.853, 23.099], [6.316, 7.639, 20.543], [1.032, 4.414, 24.629], [6.117, 1.024, 19.08], [0.888, 3.445, 20.544], [8.212, 3.445, 20.29], [4.534, 4.408, 24.623], [1.084, 5.019, 19.175], [1.076, 6.173, 20.945], [9.792, 2.016, 22.619], [2.786, 8.512, 24.202], [10.144, 9.895, 15.286], [1.516, 0.214, 16.975], [2.006, 3.251, 15.974], [8.044, 0.971, 20.956], [8.034, 4.409, 24.625], [8.026, 6.178, 20.99], [9.788, 9.986, 22.815], [6.284, 6.262, 19.104], [9.958, 8.933, 18.81], [6.285, 4.733, 22.81], [2.794, 7.706, 20.615], [10.274, 3.753, 18.048], [4.537, 7.215, 24.569], [2.784, 7.263, 22.615], [9.796, 7.265, 22.616], [2.966, 1.141, 18.919], [8.034, 5.848, 23.098], [1.059, 8.745, 20.707], [2.782, 4.736, 22.814], [8.035, 0.598, 23.102], [4.538, 9.656, 24.627], [8.034, 9.658, 24.628], [1.038, 9.662, 24.632], [4.511, 4.983, 19.249], [8.153, 6.19, 14.51], [1.44, 5.514, 17.057], [8.372, 7.133, 10.683], [3.91, 4.451, 15.319], [6.21, 3.754, 18.854], [0.222, 4.069, 16.273], [4.979, 9.378, 14.906], [9.766, 6.13, 19.059], [8.064, 8.673, 20.551], [6.144, 4.113, 15.164], [2.927, 9.098, 18.932], [1.346, 8.165, 16.596], [9.694, 5.491, 15.328], [8.033, 10.169, 18.812], [4.711, 0.241, 17.117], [4.667, 2.884, 16.839], [6.568, 7.162, 15.115], [4.272, 5.387, 17.254], [7.748, 4.934, 17.131], [6.499, 3.066, 13.318], [4.58, 3.411, 20.719], [4.613, 10.174, 19.32], [8.687, 0.927, 15.224], [6.574, 3.445, 16.918]]}, "structure_after_r2SCAN": {"cell_angstrom": [10.5, 10.5, 30.0], "elements": "Si Si Si O O Si O Si O O O O O Si O Si O Si O O O Si O O Si O O O O O Si Si Si O Si Si O Si O O O O Si O Si O O O O O Si Si O O O Si Si O O O Si O O Si O O O O O O O O O O Hf O Hf Hf Hf O O Hf O O O O O O Hf Hf O Hf Hf O O Hf Hf O O Hf Hf Hf O O O Hf O Hf O Hf Hf O O O O O Hf O O Hf O O O O O O O O O O Hf O O O O O Hf O O Hf O O O Hf Ta O O Y O Ta O O O O O O O Y O O O O O Y O Ta Y Ta", "tags": "011111111000010101011101111100100011001111100111110000000001000010010111211122221121122112212122121221212111221211121122111121211211222121222221111111111111111111111111", "positions_angstrom": [[6.223, 4.49, 6.736], [6.024, 4.438, 9.84], [8.34, 2.51, 10.984], [10.28, 3.376, 15.382], [4.955, 8.825, 16.919], [1.36, 5.859, 10.9], [0.927, 5.008, 9.568], [6.22, 0.88, 15.845], [2.05, 7.34, 10.643], [4.187, 0.811, 6.086], [7.568, 8.087, 6.187], [6.368, 3.982, 8.264], [7.666, 4.291, 5.988], [3.235, 0.751, 11.569], [9.73, 7.758, 7.669], [3.588, 3.817, 11.708], [4.166, 2.169, 8.28], [1.297, 10.312, 15.995], [9.373, 4.705, 7.923], [8.498, 2.405, 12.581], [6.548, 1.902, 14.619], [9.529, 7.443, 11.823], [4.89, 8.663, 6.541], [10.464, 8.735, 11.428], [3.84, 10.669, 14.39], [6.186, 6.023, 10.263], [6.633, 9.072, 10.674], [4.538, 0.84, 10.612], [3.679, 10.112, 8.379], [10.27, 10.38, 7.396], [7.248, 10.269, 9.67], [9.988, 9.17, 8.41], [6.169, 7.696, 6.996], [6.127, 0.39, 8.561], [6.923, 7.514, 10.11], [5.504, 8.44, 15.472], [9.416, 6.224, 5.639], [9.2, 7.764, 6.134], [9.554, 3.156, 10.115], [2.412, 4.934, 11.699], [8.86, 7.722, 13.247], [0.036, 6.156, 11.778], [1.351, 8.831, 10.583], [8.571, 9.499, 9.087], [10.389, 3.931, 8.935], [2.661, 9.823, 15.104], [7.836, 1.076, 10.424], [7.035, 3.572, 10.831], [2.848, 2.326, 11.718], [7.661, 10.949, 16.4], [9.216, 4.729, 6.292], [3.746, 9.859, 6.759], [6.428, 7.874, 8.62], [5.076, 3.48, 6.131], [2.205, 9.547, 6.219], [0.645, 10.102, 6.063], [0.906, 2.618, 6.394], [0.977, 9.071, 9.03], [0.717, 1.18, 5.591], [4.54, 3.995, 10.369], [3.995, 2.358, 6.66], [5.842, 6.102, 6.698], [2.51, 2.918, 6.268], [4.596, 0.791, 9.042], [4.489, 4.106, 13.013], [0.59, 2.769, 8.013], [10.373, 3.712, 5.717], [2.165, 10.168, 11.023], [10.183, 8.895, 5.368], [3.843, 10.53, 12.854], [3.631, 1.658, 14.807], [4.246, 7.62, 14.806], [10.139, 6.018, 22.596], [7.896, 3.142, 16.54], [8.349, 6.334, 18.859], [8.213, 5.168, 13.362], [1.39, 1.883, 22.889], [6.639, 9.792, 23.986], [3.135, 4.545, 23.988], [6.639, 11.265, 22.596], [3.096, 7.617, 18.721], [10.147, 3.425, 20.277], [6.638, 3.293, 22.403], [1.471, 2.15, 20.701], [4.896, 10.015, 20.67], [4.887, 3.248, 24.361], [1.389, 3.253, 24.361], [4.828, 2.099, 20.744], [6.71, 3.549, 20.3], [10.139, 4.547, 23.988], [3.14, 11.268, 22.602], [10.117, 8.816, 20.248], [6.636, 4.544, 23.988], [10.27, 2.229, 18.726], [1.389, 8.501, 24.362], [10.142, 9.796, 23.99], [3.082, 8.03, 16.712], [3.139, 3.296, 22.402], [6.426, 10.229, 18.809], [4.889, 1.881, 22.888], [4.886, 7.13, 22.881], [3.35, 2.473, 16.612], [6.642, 8.542, 22.399], [4.809, 7.452, 20.711], [8.385, 3.249, 24.359], [1.325, 11.353, 19.032], [3.134, 5.068, 18.857], [3.137, 3.629, 20.295], [8.39, 8.498, 24.355], [1.388, 7.135, 22.885], [6.665, 8.834, 20.322], [1.385, 5.695, 24.414], [6.433, 2.267, 18.837], [1.238, 4.702, 20.368], [8.551, 4.694, 20.037], [4.887, 5.69, 24.409], [1.435, 6.209, 18.971], [1.448, 7.397, 20.694], [10.145, 3.298, 22.404], [3.14, 9.794, 23.988], [10.544, 10.736, 15.167], [1.785, 1.085, 16.918], [2.347, 4.005, 15.751], [8.384, 2.234, 20.737], [8.387, 5.691, 24.41], [8.388, 7.384, 20.731], [10.141, 11.268, 22.601], [6.667, 7.436, 18.859], [10.231, 10.172, 18.692], [6.638, 6.015, 22.596], [3.139, 8.893, 20.357], [10.61, 4.888, 17.928], [4.89, 8.496, 24.354], [3.138, 8.545, 22.401], [10.15, 8.547, 22.402], [3.317, 2.369, 18.678], [8.388, 7.13, 22.883], [1.385, 9.936, 20.547], [3.136, 6.018, 22.599], [8.389, 1.88, 22.888], [4.891, 10.938, 24.413], [8.387, 10.94, 24.414], [1.391, 10.944, 24.418], [4.865, 6.199, 19.025], [8.25, 6.478, 14.631], [1.958, 6.353, 16.597], [8.416, 7.183, 10.648], [4.054, 5.371, 15.139], [6.552, 4.914, 18.623], [0.572, 4.859, 16.115], [5.38, 10.114, 14.856], [10.111, 7.324, 18.802], [8.386, 9.896, 20.415], [6.386, 5.214, 14.939], [3.264, 10.368, 18.853], [1.366, 9.004, 16.895], [10.051, 6.156, 15.179], [8.365, 11.384, 18.688], [5.04, 1.132, 16.965], [4.941, 3.706, 16.391], [6.948, 7.936, 15.06], [4.718, 6.25, 17.014], [8.035, 5.955, 16.763], [6.668, 3.652, 13.264], [4.955, 4.658, 20.502], [4.95, 11.363, 19.178], [8.996, 1.72, 14.9], [6.695, 4.449, 16.737]]}, "run_times": ["melt and quench of 2 cells with the learned potential PET-MAD, 64 runs (168 atoms): 2,266 to 6,217 s each on 4 vCPUs (AMD EPYC, Intel Xeon).", "r²SCAN relaxation, 128 runs (168 atoms): 132 to 744 s each on 16 vCPUs (AMD EPYC, Intel Xeon).", "HSE06 single point, 4 runs (168 atoms): 416 to 631 s each on 16 vCPUs (AMD EPYC)."]}